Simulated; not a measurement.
{"formula": "CaFe4O6", "space_group": "Cmcm", "property": "a calculation that gave no result", "of": {"calculation": "spin-polarised G₀W₀", "settings": {"start": "r²SCAN"}}, "method": {"name": "spin-polarised G₀W₀, for the crystal as relaxed in r²SCAN+U (U = 2.5 eV on Fe)", "program": "VASP 6.6.1"}, "notes": ["The remaining notes are on the crystal's structure and ground state.", "In our tests on oxides, the gap in r²SCAN with a U missed measured ones by 0.5 eV on average, and was about as often too wide as too narrow.", "r²SCAN+U can choose the wrong magnetic order, or give one to a crystal that really has none."], "caution": "The crystal's structure or ground state is in some doubt; see the notes after the results.", "structure": {"cell": {"a": 3.057, "b": 10.132, "c": 15.07}, "sites": [["Ca", "4c", 0, 0.163, 0.25], ["Fe", "8f", 0, 0.0905, 0.633], ["Fe", "8f", 0, 0.3609, 0.5439], ["O", "4a", 0, 0, 0], ["O", "4c", 0, 0.8326, 0.25], ["O", "8f", 0, 0.2888, 0.085], ["O", "8f", 0, 0.4591, 0.657]], "relaxed_in": "r²SCAN+U (U = 2.5 eV on Fe)", "starting_structure": "a measured one from the Crystallography Open Database"}, "ground_state": {"method": "r²SCAN+U", "program": "our DFT code", "energy_above_hull_meV_per_atom": 22, "magnetic_order": "antiferromagnetic"}, "notes_on_the_results": {"notes": ["In VASP the d electrons didn't stay in the orbitals that they fill in the ground state.", "The remaining notes are on the crystal's structure and ground state.", "The lowest calculated mixture of competing phases rests on the fitted energy of Fe, with which that metal's compounds are usually off by 0.1 eV for each of its atoms, and seldom by over 0.3. Alloys and other metal-rich compounds of Fe are left out in r²SCAN+U, and one of them might lower the mixture.", "In its magnetic order, a distortion shifts atoms by up to 0.02 Å, which is averaged out in the structure that is given."]}, "run_times": {"this_calculation": ["VASP, G₀W₀@r²SCAN quasiparticle energies with ground states in r²SCAN+U and r²SCAN (44 atoms, 3 k-points, 1,280 bands, 100 eV screening cutoff, spin-polarised): 45 min on 16 vCPUs (AMD EPYC)."]}}